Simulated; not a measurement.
{"formula": "CuSn(BO3)2", "space_group": "P-1", "property": "refractive index and optical absorption", "method": {"name": "r²SCAN by independent particles, moved to HSE06's gap, without excitons, local fields, phonons or spin–orbit coupling", "program": "dft", "known_error": "We have no test on magnets, and in our tests on 54 other crystals with direct gaps over 1.2 eV, it missed the refractive index measured below the gap by 3% on average."}, "notes": ["The onsets share the error of HSE06's gap. In our tests on nine magnetic oxides of copper, HSE06's gap was always wider than the measured one, by 1.4 eV on average.", "The remaining notes are on the crystal's structure and ground state.", "r²SCAN can choose the wrong magnetic order, or give one to a crystal that really has none."], "caution": "Some of these results are doubtful; see the notes after them.", "values": {"refractive_index_at_long_wavelengths": 1.8, "electronic_permittivity": 3.23, "refractive_index_at_589_nm": 1.82, "refractive_index_at_589_nm_by_polarisation": {"at 49° from c": 1.74, "at 43° from c": 1.82, "at 22° from a": 1.89}, "birefringence_at_long_wavelengths": 0.135, "birefringence_at_589_nm": 0.148, "abbe_number": 48, "onset_of_direct_absorption_at_1_per_μm_eV": 4.14, "onset_above_band_gap_eV": 0.07, "onset_of_direct_absorption_at_10_per_μm_eV": 5.39, "direct_absorption_at_589_nm_per_μm": 0, "efficiency_of_an_ideal_solar_cell_0.5_μm_thick_by_direct_absorption_percent": 0.0}, "structure": {"cell": {"a": 4.659, "b": 4.695, "c": 5.507, "alpha": 88.97, "beta": 67.45, "gamma": 62.45}, "sites": [["Cu", "1a", 0, 0, 0], ["Sn", "1g", 0, 0.5, 0.5], ["B", "2i", 0.4773, 0.776, 0.2542], ["O", "2i", 0.1989, 0.0621, 0.246], ["O", "2i", 0.2225, 0.2276, 0.7488], ["O", "2i", 0.459, 0.4952, 0.2687]], "relaxed_in": "r²SCAN", "starting_structure": "a calculated one from the Open Quantum Materials Database"}, "ground_state": {"method": "r²SCAN", "program": "dft", "energy_above_hull_meV_per_atom": 47, "magnetic_order": "antiferromagnetic", "kind_of_order_is_decided_in_this_method": false}, "notes_on_the_results": {"notes": ["Every transition is moved up by 2.70 eV, which makes the least direct gap 4.10 eV, as in HSE06. The band gap in HSE06 is 4.06 eV, and without phonons nothing is absorbed between the two.", "The transition across r²SCAN's least direct gap is forbidden or nearly so: its Kane energy 2|p|²/m is under 0.01 eV. No transition at that point up to 3.0 eV higher has a mean Kane energy of 1 eV.", "The polarisations' onsets lie close together: their spread, from where one reaches 1 per μm to where all do, is 0.03 eV.", "Up to 11 eV, the mean ε₂, smoothed by 0.1 eV, has peaks of 1.0 at 5.6 eV, 0.98 at 6.4 eV and 1.5 at 8.3 eV.", "The shift exceeds the gap that it corrects, so the strength of the absorption near the edge is uncertain. Where that absorption is strong, the index is uncertain too, even at long wavelengths. In a magnet one shift for all transitions is crude, and those within an ion's own shell, which colour many such crystals, are missing. Local fields, which are strong in a molecule or a molecular ion, would lower the index most along its bonds, and can halve the birefringence.", "The remaining notes are on the crystal's structure and ground state.", "The crystal's relaxation began in space group R-3 with 10 atoms in the primitive cell, and didn't keep that symmetry.", "The magnetic order is undecided, since the lowest states are too close to rank with confidence.", "Without a U, the gap in r²SCAN of a compound with moments on an open d shell can be several times too narrow."]}, "run_times": {"this_property": ["HSE06 single point with band energies (40 atoms, 18 k-points, bands at 6 k-points, spin-polarised): 1.9 min on 16 vCPUs (AMD EPYC).", "r²SCAN single point with independent-particle optics (40 atoms, 128 k-points, 246 bands, k·p interpolation between the k-points, spin-polarised): 3.1 min on 16 vCPUs (AMD EPYC).", "r²SCAN single point with independent-particle optics (40 atoms, 128 k-points, 1 k-point for the optics, 48 empty bands, spin-polarised): 2.4 min on 16 vCPUs (AMD EPYC).", "Together these used 2.0 vCPU-hours."]}}